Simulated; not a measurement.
{"formula": "AgPdSe4", "space_group": "P2/c", "property": "plasma frequency and Fermi velocity", "method": {"name": "r²SCAN", "program": "The DFT code and BoltzTraP2 26.3.1", "known_error": "In our tests on 28 metals, its plasma frequencies missed the measured ones by 13% in the median and were mostly too high, most of all in the magnets Fe and FeSn, at 1.7 and 2.6 times the measured."}, "notes": ["BoltzTraP2 interpolated the bands from 552 irreducible k-points. The sums over the Fermi surface are at 300 K, without spin–orbit coupling. The plasma frequency is Drude's, unscreened. All electrons are taken to have one mean free path λ, which isn't calculated. Correlations that make electrons heavier are left out."], "structure": {"cell": {"a": 8.266, "b": 4.142, "c": 9.212, "beta": 120.95}, "sites": [["Ag", "2e", 0, 0.0462, 0.25], ["Pd", "2b", 0.5, 0.5, 0], ["Se", "4g", 0.2192, 0.4235, 0.7185], ["Se", "4g", 0.305, 0.1147, 0.5471]], "relaxed_in": "r²SCAN", "starting_structure": "a calculated one from the Alexandria database"}, "values": {"plasma_frequency_eV": 2.5, "rms_fermi_velocity_1e5_m_per_s": 2.69, "resistivity_times_mean_free_path_1e-16_ohm_m2": 23.8, "lowest_plasma_frequency_eV": 2.18, "highest_plasma_frequency_eV": 2.81, "resistivity_times_mean_free_path_along_best_axis_1e-16_ohm_m2": 20.7, "resistivity_times_mean_free_path_along_worst_axis_1e-16_ohm_m2": 27.0}, "ground_state": {"method": "r²SCAN", "program": "dft", "energy_above_hull_meV_per_atom": 55, "magnetic_order": "none"}, "notes_on_the_results": {"notes": ["The plasma frequency is 2.81 eV at 17° from a, 2.46 at 17° from the normal to the ab plane and 2.18 along b, with a root mean square of 2.50. On their own k-mesh, these sums have 0.74 states per eV and atom at the Fermi level.", "The resistivity times λ is 20.7 × 10⁻¹⁶ Ω m² at 8° from [10−1], 24.6 along [101] and 27.0 along b, with a harmonic mean of 23.8."]}, "run_times": {"this_property": ["r²SCAN single point with band energies, 5 runs (12 atoms, 168 k-points): from 13 s (bands at 80 k-points) to 36 s (bands at 552 k-points) on 16 vCPUs, summing to 2.4 min.", "BoltzTraP2, band interpolation and Boltzmann transport, 3 runs (12 atoms, 5 bands): from 2 s (80 irreducible k-points) to 2 s (552 irreducible k-points) on 4 vCPUs (AMD EPYC), summing to 6 s.", "Together these used 38 vCPU-minutes."]}}